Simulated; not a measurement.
{"material": "amorphous SiO₂/largely crystalline HfO₂ with an oxide layer of 50% Ba and 50% Sr", "family": "dipole layers between amorphous silica and largely crystalline hafnia", "design": {"dopant": "Ba", "codopant": "Sr", "share": 50}, "added_cations_1e14_per_cm2": {"Ba": 3.63, "Sr": 3.63}, "method": "Learned potentials made this structure. NEP89 quenched the two films, and PET-MAD relaxed them, and then, with every mass set to 25 u, melted the middle of the stack at 5000 K, held it at 3200 K for 4.5 ps, cooled it to 1400 K in 9 ps and then to 100 K, and relaxed it. r²SCAN at 500 eV (PAW, Γ point, dipole correction) then relaxed it for up to 12 steps, towards 0.12 eV/Å. Atoms tagged 0 stayed where the potentials put them, and those tagged 2 moved as one body. The undoped stacks' and crystalline oxides' values were calculated beforehand in the DFT code, with the same PAW files. A threshold shift is the vacuum step of a blank, which is the same stack with a layer of HfO₂, less this stack's.", "check_against_measurements": "This method missed its check: for six elements, differences between mean shifts were 0.32 V off, where 0.25 was allowed and predicting no change gives 0.44. That supports a large change's direction, and not its size. The other quantities are unchecked. No measured shift was compared for Ba. Measured with Sr alone, in other stacks: the most negative of five caps of unknown dose (Kirsch et al., Applied Physics Letters, 2008), whose shifts were 0.25 to 0.6 V in size (Sivasubramani et al., VLSI Symposium 2007).", "limits": "There is no silicon channel, gate metal or fixed charge, and the layer was put at the interface by hand. The potentials have no explicit long-range electrostatics. PET-MAD's energies favour large dipoles more than r²SCAN's do, so it probably exaggerates differences between layers. The slab's free faces can set its gap. The melt's height is fixed by an assumed volume for each oxide, which the added thickness mostly repeats.", "note": "This is one small glass. Its step scatters from glass to glass by 0.6 to 1.2 V, depending on the layer, so only the mean of many is a prediction. A state's shares are as the DFT code divides it among the atoms, and another division would give other shares.", "zero_of_the_shifts": "The blank only adds HfO₂ to HfO₂, which should shift nothing, yet its vacuum step lies 0.26 ± 0.05 V from that of the stack with no layer, for an unknown cause. So the zero of these shifts is unsure by about that much, and those from the blank were mostly more negative than the measured ones.", "threshold_shift_of_all_cells_V": {"mean": -1.174, "standard_error": 0.09, "cells": 127, "mean_from_the_stack_with_no_layer": -0.912}, "r2SCAN": {"vacuum_step_hafnia_less_silica_eV": -2.137, "slab_gap_eV": 3.157, "highest_filled_state_shares": {"O": 0.95, "Si": 0.04, "Hf": 0.0, "Ba": 0.0, "Sr": 0.01}, "lowest_empty_state_shares": {"O": 0.43, "Si": 0.0, "Hf": 0.57, "Ba": 0.0, "Sr": 0.0}, "threshold_shift_V": 1.37, "largest_force_left_eV_per_angstrom": 0.115, "dopants": {"Ba": {"effective_coordination_number": 6.08, "oxygen_bond_angstrom": 2.757, "share_of_its_oxygens_on_Si": 0.7, "share_of_its_oxygens_on_Hf": 0.4}, "Sr": {"effective_coordination_number": 4.84, "oxygen_bond_angstrom": 2.517, "share_of_its_oxygens_on_Si": 0.63, "share_of_its_oxygens_on_Hf": 0.47}}, "Si_O_Si_bridges": 41, "oxygens_on_one_Si": 14, "O_O_bonds": 0}, "structure_from_the_learned_potentials": {"cell_angstrom": [10.5, 10.5, 30.0], "elements": "O Si Si O O Si Si O O Si O O O O O O Si Si O O O O O Si O O O O O Si O O Si Si Si O O O O O Si O Si O O Si O Si O O O O O O Si Si Si O Si O Si O O O O O Si Si Si O O O O O Hf O O O O O Hf O Hf O Hf O O O O Hf O O O O O Hf O Hf Hf O Hf O O Hf Hf O O O O Hf O O Hf O O Hf Hf O Hf Hf O Hf Hf O O O Hf O O O O Hf O Hf O O Hf Hf O O O O O O Ba Sr Ba O O O O Sr O O O Ba Sr Ba O Sr", "tags": "1000100101101101111100110000111110100111001011001001100111001011001001112222122121212212112222211222212112121122122112121111112121122112221111111111111111111111", "positions_angstrom": [[1.71, 3.262, 13.53], [0.858, 0.258, 6.857], [0.683, 7.931, 6.509], [0.767, 7.976, 8.139], [9.626, 3.223, 13.168], [5.648, 7.048, 6.764], [1.409, 3.101, 6.922], [4.477, 6.08, 13.36], [6.904, 7.275, 5.711], [0.582, 9.493, 12.034], [9.275, 2.703, 16.405], [8.52, 2.298, 8.384], [5.768, 10.434, 15.206], [4.384, 0.151, 10.866], [2.857, 6.079, 8.229], [2.07, 10.133, 11.957], [0.089, 3.391, 17.083], [4.369, 0.66, 14.977], [8.942, 7.23, 11.892], [2.116, 8.194, 9.966], [10.346, 3.455, 6.664], [1.143, 9.414, 5.975], [10.182, 10.262, 13.091], [10.219, 6.847, 12.89], [4.306, 6.373, 6.108], [8.108, 4.556, 7.163], [7.948, 8.412, 7.796], [8.141, 2.042, 5.911], [3.918, 0.509, 13.402], [7.521, 2.519, 9.651], [8.302, 2.515, 11.06], [1.569, 5.367, 10.107], [4.712, 6.927, 12.018], [8.178, 8.204, 6.175], [6.033, 0.16, 10.744], [1.36, 10.481, 8.38], [1.685, 6.778, 5.981], [0.693, 3.229, 11.024], [6.443, 9.392, 9.799], [0.843, 7.959, 12.542], [8.206, 0.493, 6.465], [6.148, 6.028, 7.912], [8.13, 3.333, 12.445], [6.993, 0.261, 7.56], [0.391, 5.408, 12.634], [3.653, 9.991, 12.133], [1.627, 2.932, 8.509], [8.802, 3.104, 6.988], [10.462, 9.532, 10.49], [5.395, 8.51, 7.493], [6.852, 3.969, 9.414], [6.292, 1.503, 9.848], [3.902, 6.532, 10.685], [9.749, 0.4, 6.979], [2.838, 5.842, 6.635], [1.898, 3.716, 9.985], [7.778, 6.299, 11.222], [6.328, 6.958, 11.608], [6.639, 9.308, 8.228], [1.596, 1.596, 6.289], [0.578, 3.8, 12.53], [2.412, 4.269, 6.349], [4.274, 8.509, 12.491], [6.67, 0.155, 12.164], [9.667, 7.594, 5.986], [8.064, 9.692, 5.47], [2.561, 6.61, 9.744], [0.899, 9.18, 9.23], [7.376, 5.182, 8.48], [8.096, 6.12, 9.629], [7.944, 4.918, 12.047], [3.326, 3.392, 10.564], [4.532, 6.517, 22.719], [4.202, 8.267, 24.53], [3.053, 10.017, 24.104], [7.01, 4.767, 24.483], [5.925, 4.567, 20.846], [9.455, 8.27, 24.527], [7.053, 10.021, 22.524], [8.519, 1.556, 20.616], [0.389, 1.268, 22.997], [0.315, 4.878, 16.473], [5.646, 4.767, 23.005], [0.071, 3.307, 18.721], [3.056, 3.017, 24.101], [1.758, 4.773, 24.48], [4.888, 1.172, 18.338], [7.059, 6.511, 22.522], [3.332, 9.231, 19.451], [8.791, 10.094, 20.427], [4.529, 3.017, 22.71], [4.528, 10.02, 22.719], [9.78, 6.521, 22.714], [1.757, 1.268, 24.47], [9.454, 4.773, 24.53], [5.346, 10.158, 19.68], [3.031, 3.979, 20.286], [8.309, 6.518, 24.107], [5.644, 1.27, 23.008], [9.452, 1.263, 24.525], [8.308, 3.018, 24.112], [3.367, 7.04, 16.724], [1.804, 3.021, 22.517], [1.298, 2.902, 20.22], [4.254, 7.582, 18.363], [7.059, 3.018, 22.525], [6.93, 7.38, 15.747], [9.78, 3.022, 22.721], [5.467, 9.059, 17.796], [1.556, 9.998, 20.227], [9.774, 10.018, 22.709], [7.013, 8.267, 24.475], [7.762, 3.371, 20.522], [1.804, 10.015, 22.516], [1.808, 6.517, 22.517], [4.828, 3.01, 19.501], [6.611, 6.566, 20.37], [4.198, 1.272, 24.529], [7.477, 8.288, 17.378], [3.056, 6.516, 24.105], [1.361, 6.615, 19.054], [3.161, 1.647, 17.287], [2.388, 5.914, 20.552], [7.309, 10.113, 19.124], [0.562, 4.842, 20.899], [2.311, 1.376, 19.186], [0.395, 4.772, 23.002], [6.24, 6.736, 18.453], [1.761, 8.27, 24.474], [0.606, 1.173, 20.992], [0.614, 8.229, 20.939], [8.307, 10.017, 24.106], [7.01, 1.272, 24.484], [9.855, 6.726, 19.853], [5.706, 8.382, 20.83], [4.2, 4.763, 24.524], [0.393, 8.271, 22.999], [5.642, 8.269, 23.005], [8.417, 5.291, 20.224], [5.354, 1.375, 20.82], [8.442, 9.691, 16.439], [6.747, 3.101, 18.876], [8.37, 7.966, 20.492], [4.185, 6.416, 19.977], [0.63, 7.613, 16.544], [4.62, 2.857, 12.355], [8.22, 5.064, 15.331], [1.412, 2.472, 16.605], [10.358, 9.929, 19.206], [3.178, 0.01, 15.945], [6.977, 3.039, 13.484], [0.319, 1.482, 14.601], [4.257, 2.22, 15.424], [9.708, 6.988, 14.401], [9.134, 7.153, 18.042], [2.922, 4.625, 15.451], [4.746, 8.07, 15.036], [7.873, 9.265, 13.816], [3.863, 3.468, 17.818], [7.231, 1.247, 16.995]]}, "structure_after_r2SCAN": {"cell_angstrom": [10.5, 10.5, 30.0], "elements": "O Si Si O O Si Si O O Si O O O O O O Si Si O O O O O Si O O O O O Si O O Si Si Si O O O O O Si O Si O O Si O Si O O O O O O Si Si Si O Si O Si O O O O O Si Si Si O O O O O Hf O O O O O Hf O Hf O Hf O O O O Hf O O O O O Hf O Hf Hf O Hf O O Hf Hf O O O O Hf O O Hf O O Hf Hf O Hf Hf O Hf Hf O O O Hf O O O O Hf O Hf O O Hf Hf O O O O O O Ba Sr Ba O O O O Sr O O O Ba Sr Ba O Sr", "tags": "1000100101101101111100110000111110100111001011001001100111001011001001112222122121212212112222211222212112121122122112121111112121122112221111111111111111111111", "positions_angstrom": [[1.619, 3.108, 13.48], [0.858, 0.258, 6.857], [0.683, 7.931, 6.509], [0.767, 7.976, 8.139], [9.555, 3.148, 13.121], [5.648, 7.048, 6.764], [1.409, 3.101, 6.922], [4.394, 6.046, 13.32], [6.904, 7.275, 5.711], [0.511, 9.379, 12.019], [9.077, 2.474, 16.261], [8.52, 2.298, 8.384], [5.635, 10.284, 15.166], [4.294, 0.1, 10.778], [2.857, 6.079, 8.229], [1.986, 10.067, 11.994], [-0.129, 3.159, 16.97], [4.258, 0.537, 14.89], [8.916, 7.173, 11.879], [2.121, 8.202, 9.966], [10.346, 3.455, 6.664], [1.143, 9.414, 5.975], [10.043, 10.072, 13.069], [10.172, 6.759, 12.884], [4.306, 6.373, 6.108], [8.108, 4.556, 7.163], [7.948, 8.412, 7.796], [8.141, 2.042, 5.911], [3.888, 0.474, 13.3], [7.482, 2.497, 9.62], [8.252, 2.445, 11.031], [1.518, 5.381, 10.086], [4.674, 6.886, 11.989], [8.178, 8.204, 6.175], [5.951, 0.157, 10.703], [1.36, 10.481, 8.38], [1.685, 6.778, 5.981], [0.622, 3.222, 10.971], [6.435, 9.392, 9.799], [0.813, 7.849, 12.513], [8.206, 0.493, 6.465], [6.148, 6.028, 7.912], [8.068, 3.278, 12.399], [6.993, 0.261, 7.56], [0.372, 5.326, 12.668], [3.584, 9.935, 12.063], [1.627, 2.932, 8.509], [8.802, 3.104, 6.988], [10.426, 9.484, 10.47], [5.395, 8.51, 7.493], [6.852, 3.969, 9.414], [6.217, 1.513, 9.819], [3.888, 6.501, 10.646], [9.749, 0.4, 6.979], [2.838, 5.842, 6.635], [1.851, 3.728, 9.974], [7.751, 6.253, 11.208], [6.303, 6.912, 11.606], [6.639, 9.308, 8.228], [1.596, 1.596, 6.289], [0.511, 3.719, 12.5], [2.412, 4.269, 6.349], [4.236, 8.473, 12.436], [6.545, 0.171, 12.141], [9.667, 7.594, 5.986], [8.064, 9.692, 5.47], [2.537, 6.607, 9.732], [0.899, 9.18, 9.23], [7.376, 5.182, 8.48], [8.096, 6.114, 9.622], [7.919, 4.865, 12.013], [3.268, 3.416, 10.577], [4.189, 6.203, 22.594], [3.859, 7.952, 24.405], [2.71, 9.702, 23.979], [6.668, 4.453, 24.358], [5.613, 4.24, 20.724], [9.112, 7.955, 24.402], [6.71, 9.706, 22.399], [8.244, 1.225, 20.507], [0.046, 0.953, 22.872], [0.127, 4.652, 16.406], [5.303, 4.452, 22.88], [-0.21, 3.032, 18.606], [2.713, 2.702, 23.976], [1.415, 4.458, 24.355], [4.615, 0.886, 18.254], [6.716, 6.197, 22.397], [3.056, 8.947, 19.339], [8.569, 9.768, 20.284], [4.186, 2.703, 22.586], [4.185, 9.705, 22.594], [9.438, 6.206, 22.589], [1.414, 0.953, 24.345], [9.111, 4.458, 24.405], [5.088, 9.86, 19.559], [2.726, 3.652, 20.196], [7.966, 6.203, 23.982], [5.301, 0.955, 22.884], [9.109, 0.948, 24.4], [7.965, 2.704, 23.987], [3.08, 6.845, 16.634], [1.461, 2.707, 22.392], [1.003, 2.577, 20.094], [3.971, 7.3, 18.283], [6.716, 2.703, 22.401], [6.699, 7.18, 15.639], [9.437, 2.707, 22.597], [5.199, 8.762, 17.686], [1.271, 9.712, 20.085], [9.431, 9.703, 22.584], [6.67, 7.952, 24.351], [7.48, 3.044, 20.429], [1.461, 9.7, 22.392], [1.465, 6.202, 22.392], [4.553, 2.723, 19.426], [6.32, 6.255, 20.238], [3.855, 0.957, 24.404], [7.232, 8.02, 17.294], [2.713, 6.202, 23.98], [1.074, 6.349, 18.999], [2.947, 1.414, 17.17], [2.099, 5.578, 20.45], [7.056, 9.808, 19.022], [0.251, 4.53, 20.78], [2.042, 1.089, 19.074], [0.052, 4.457, 22.878], [5.954, 6.446, 18.336], [1.418, 7.955, 24.349], [0.293, 0.847, 20.864], [0.213, 7.991, 20.819], [7.964, 9.702, 23.981], [6.667, 0.957, 24.36], [9.556, 6.384, 19.733], [5.392, 8.06, 20.698], [3.858, 4.448, 24.399], [0.05, 7.956, 22.874], [5.299, 7.954, 22.88], [8.115, 4.963, 20.11], [5.059, 1.057, 20.727], [8.263, 9.401, 16.404], [6.489, 2.773, 18.788], [8.062, 7.646, 20.336], [3.886, 6.076, 19.851], [0.376, 7.501, 16.536], [4.628, 2.73, 12.243], [8.073, 4.909, 15.254], [1.201, 2.24, 16.522], [10.113, 9.64, 19.004], [3.012, -0.157, 15.764], [6.905, 2.993, 13.428], [0.186, 1.346, 14.462], [4.135, 2.068, 15.41], [9.619, 6.894, 14.378], [8.849, 6.806, 17.922], [2.746, 4.458, 15.378], [4.511, 7.958, 15.02], [7.695, 9.103, 13.745], [3.621, 3.221, 17.755], [7.089, 1.01, 16.924]]}, "run_times": ["melt and quench of 2 cells with the learned potential PET-MAD, 64 runs (160 atoms): 2,020 to 5,320 s each on 4 vCPUs (AMD EPYC, Intel Xeon).", "r²SCAN relaxation, 127 runs (160 atoms): 115 to 1,219 s each on 16 vCPUs (AMD EPYC, Intel Xeon).", "HSE06 single point, 4 runs (160 atoms): 393 to 486 s each on 16 vCPUs (AMD EPYC)."]}